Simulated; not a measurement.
{"formula": "La2IrCuGe4", "space_group": "Amm2", "property": "Bader charges", "method": {"name": "r²SCAN, with Bader's analysis of the density", "program": "our DFT code", "known_error": "In our tests on over 100 crystals, our DFT code's and VASP's mean charges of an element differed by 0.01 e in the median, and by about 0.3 e at most, in perchlorates, where our DFT code's match a calculation with all the electrons."}, "notes": ["Sites are numbered by element in the order of the structure's list, and are given only where an element's atoms differ by 0.05 e or more.", "A Bader charge is not an oxidation state: in a salt it's usually smaller, and in an alloy it also counts how the atoms share the space.", "Our own script averages the atoms' charges, and gives any maximum of the density on a bond between two like atoms of a non-metal or metalloid to those atoms.", "Electrons between the atoms, as in an electride, count as an atom's unless the density has a maximum there.", "The values leave out spin–orbit coupling."], "structure": {"cell": {"a": 4.355, "b": 4.397, "c": 17.156}, "sites": [["La", "2a", 0, 0, 0], ["La", "2b", 0.5, 0, 0.219], ["Ir", "2a", 0, 0, 0.7946], ["Cu", "2b", 0.5, 0, 0.4369], ["Ge", "2a", 0, 0, 0.3637], ["Ge", "2a", 0, 0, 0.6534], ["Ge", "2b", 0.5, 0, 0.5752], ["Ge", "2b", 0.5, 0, 0.8639]], "relaxed_in": "r²SCAN", "starting_structure": "a calculated one from the Open Quantum Materials Database"}, "values": {"mean_charges_e": {"La": 1.55, "Ir": -1.25, "Cu": -0.34, "Ge": -0.38}, "charges_of_unlike_sites_e": {"Ge1": -0.11, "Ge2": -0.54, "Ge3": -0.8, "Ge4": -0.07}, "mean_basin_volumes_Å3": {"La": 22.1, "Ir": 22.7, "Cu": 15.2, "Ge": 20.5}}, "ground_state": {"method": "r²SCAN", "program": "our DFT code", "energy_above_hull_meV_per_atom": 1, "magnetic_order": "none"}, "run_times": {"this_property": ["Our DFT code, r²SCAN single point with Bader charges (8 atoms, 512 k-points): 48 s on 4 vCPUs (AMD EPYC)."]}}